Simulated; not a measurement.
{"formula": "AlPO4", "space_group": "P2_1", "property": "Seebeck coefficient against doping and temperature", "of": {"carriers": "holes"}, "method": {"name": "Boltzmann equation at a constant relaxation time, on HSE06's bands with spin–orbit coupling, as our own script fitted them to its levels and r²SCAN's", "program": "The DFT code and BoltzTraP2 26.3.1", "known_error": "In our only tests with gaps over 1 eV in r²SCAN, on three oxides and TiCoSb, whose gaps reach 2.2 eV, it fell short of all 14 measured coefficients, typically by a third. Our checks add no k-points between the lines that a note describes, so a value can occasionally be off by several times what they show, above all where many bands cross near an edge, as in a supercell."}, "notes": ["Each mass is that of one parabolic band with as many holes and the same conductivity or Seebeck coefficient.", "While one sign of carrier conducts, the coefficient depends on how the relaxation time changes with energy, and not on its length. The second set of values has scattering in proportion to the density of states, which in doped crystals missed measurements by more, nearly always falling short, and sometimes had the wrong sign.", "Doping only moves the Fermi level in the static crystal's bands, which is crude at 10²¹ per cm³. Phonon drag and polarons are left out, and whether the crystal can be so doped or so heated isn't calculated.", "The remaining notes are on the crystal's structure and ground state.", "A real form can lie above another if it is made at high pressure or temperature. DFT can also misrank two forms, as r²SCAN puts rutile above anatase, and hcp Co above bcc.", "The gap in r²SCAN is typically 20 to 30% too narrow, by our tests."], "caution": "Some of these results are doubtful; see the notes after them.", "structure": {"cell": {"a": 4.982, "b": 8.299, "c": 5.09, "beta": 119.03}, "sites": [["Al", "2a", 0.0743, 0, 0.3319], ["P", "2a", 0.2536, 0.6258, 0.3234], ["O", "2a", 0.0687, 0.5162, 0.418], ["O", "2a", 0.1501, 0.7994, 0.308], ["O", "2a", 0.203, 0.5718, 1.0158], ["O", "2a", 0.4049, 0.1149, 0.4502]], "relaxed_in": "r²SCAN", "starting_structure": "a calculated one from the Materials Project"}, "values": {"net_doping_per_cm3": [1e+18, 1e+19, 1e+20, 1e+21], "seebeck_coefficient_microvolt_per_K": {"300 K": [710, 512, 314, 124], "600 K": [783, 585, 387, 194], "900 K": [824, 626, 428, 232]}, "seebeck_coefficient_with_scattering_by_density_of_states_microvolt_per_K": {"300 K": [692, 493, 295, 94], "600 K": [746, 548, 349, 152], "900 K": [786, 587, 389, 192]}, "seebeck_coefficient_by_axis_microvolt_per_K": {"best conducting": {"300 K": [715, 516, 318, 132], "600 K": [789, 591, 393, 199], "900 K": [824, 626, 428, 230]}, "second": {"300 K": [698, 500, 301, 100], "600 K": [752, 554, 356, 159], "900 K": [800, 601, 403, 209]}, "third": {"300 K": [null, null, null, null], "600 K": [994, 795, 595, 382], "900 K": [979, 780, 581, 374]}}, "conductivity_over_relaxation_time_1e18_per_ohm_m_s": {"300 K": [0.0087, 0.087, 0.87, 8.1], "600 K": [0.0071, 0.071, 0.71, 6.6], "900 K": [0.0057, 0.057, 0.57, 5.4]}, "conductivity_over_relaxation_time_by_axis_1e18_per_ohm_m_s": {"best conducting": {"300 K": [0.018, 0.18, 1.8, 17], "600 K": [0.016, 0.16, 1.6, 15], "900 K": [0.013, 0.13, 1.3, 12]}, "second": {"300 K": [0.0077, 0.077, 0.77, 6.7], "600 K": [0.0053, 0.053, 0.52, 4.4], "900 K": [0.0037, 0.037, 0.37, 3.3]}, "third": {"300 K": [null, null, null, null], "600 K": [0.00032, 0.0032, 0.033, 0.41], "900 K": [0.00061, 0.0061, 0.061, 0.68]}}, "fermi_level_below_the_valence_band_top_eV": {"300 K": [-0.16, -0.1, -0.04, 0.04], "600 K": [-0.37, -0.25, -0.13, 0.01], "900 K": [-0.6, -0.42, -0.24, -0.05]}, "conductivity_mass_in_electron_masses": {"300 K": [3.2, 3.2, 3.2, 3.5], "600 K": [4.0, 4.0, 4.0, 4.3], "900 K": [4.9, 4.9, 4.9, 5.2]}, "seebeck_mass_in_electron_masses": {"300 K": [5.4, 5.4, 5.3, 4.7], "600 K": [4.7, 4.7, 4.7, 4.6], "900 K": [4.3, 4.3, 4.3, 4.2]}, "highest_power_factor_over_relaxation_time_1e10_W_per_m_K2_s": {"300 K": 13, "600 K": 25, "900 K": 29}, "doping_at_that_power_factor_per_cm3": {"300 K": 6e+20, "600 K": 1e+21, "900 K": 1e+21}, "seebeck_coefficient_at_that_power_factor_microvolt_per_K": {"300 K": 168, "600 K": 194, "900 K": 232}, "gap_of_these_bands_eV": 7.43}, "ground_state": {"method": "r²SCAN", "program": "dft", "energy_above_hull_meV_per_atom": 10, "magnetic_order": "none"}, "notes_on_the_results": {"notes": ["The bands are r²SCAN's, corrected by a fit to HSE06's own levels at 62 k-points. Near the edges the fit misses a point that is left out of it by about 1 meV, on average.", "The bands have a gap of 7.43 eV, against a gap of 6.29 eV in r²SCAN with spin–orbit coupling.", "Within 0.3 eV of their top, the valence bands have maxima at the zone-boundary point k = (0, 0, 0.5) (one valley) and at Γ (one valley, 0.14 eV lower). Here k is in the reciprocal axes of the conventional cell. Valleys with a barrier of under 15 meV between them count as one. Where two bands cross, the interpolation can make the crossing look like a valley.", "The sums count the calculated bands' states within 1.2 eV of the band edges, with BoltzTraP2's limit on the Fermi function's argument (fd._FD_XMAX) set to 60. For the second set, our script finds the mean squared velocity at each energy in bins of 0.005 meV, on up to eight randomly shifted k-meshes.", "BoltzTraP2 interpolated the bands from 914 k-points that symmetry leaves distinct, and misses further points near the edges by about 1 meV. The crystal's lattice planes lie up to 8.3 Å apart, so each k-point near a band edge was put on a line of 12 across the zone, at right angles to those planes. As a check, the sums were repeated with lines of half as many, and with a Fourier series that is smoother from one line to the next, each time with other random shifts. That changes the given tables of Seebeck coefficients and conductivities by 5% or less, with a coefficient's size taken as at least 86 μV/K and at most 500. Any that it changes by over 5%, or doesn't give, is null, as is an axis's coefficient wherever its conductivity is. So is any mass or power factor that rests on one, or itself changes by over 10%, or whose best doping isn't settled. The values along an axis are null wherever it conducts under 2% as well as the best, since the fit's errors of a few meV can exceed the bands' own dispersion along it.", "The values without an axis are for grains of all orientations side by side. In so low a symmetry the axes are the conductivity's principal ones, which are found anew at each doping and temperature. It can conduct under 5% as well along the third as it does at best, so the coefficient there is of little use.", "The highest power factor is sought among the dopings of 10¹⁷ to 10²¹ per cm³ that give the coefficient the carriers' own sign, and leave the Fermi level within 0.5 eV of the gap. At 600 and 900 K it is still rising at one of those limits.", "The remaining notes are on the crystal's structure and ground state.", "The crystal lies 10 meV per atom above another structure of this formula, a measured one (COD 9010367) in space group P3_121."]}, "run_times": {"this_property": ["r²SCAN+SOC single point with band energies, 4 runs (12 atoms, 48 k-points): from 7 s (bands at 35 k-points) to 27 s (bands at 211 k-points) on 16 vCPUs, summing to 78 s.", "Gaussian-process model of a hybrid's correction to the bands, 3 runs: 3 to 4 s each on 4 vCPUs, summing to 10 s.", "HSE06+SOC single point with band energies, 2 runs (12 atoms, 32 k-points, light settings): 45 s (bands at 20 k-points) and 2.7 min (bands at 26 k-points) on 16 vCPUs.", "r²SCAN+SOC single point with band energies, 3 runs (12 atoms, 48 k-points): from 44 s (bands at 210 k-points) to 86 s (bands at 211 k-points) on 16 vCPUs (Intel Xeon), summing to 3.3 min.", "BoltzTraP2, band interpolation and Boltzmann transport, 3 runs (12 atoms, 16 bands): from 38 s (523 irreducible k-points) to 55 s (914 irreducible k-points) on 4 vCPUs, summing to 2.3 min.", "BoltzTraP2, band interpolation and search for valleys (12 atoms, 16 bands, 288 irreducible k-points): 3 s on 4 vCPUs (AMD EPYC).", "Together these used 2.3 vCPU-hours."]}}